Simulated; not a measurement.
{"formula": "CaFe2Al2B", "space_group": "P4/mmm", "property": "altermagnetism and spin splitting", "method": {"name": "r²SCAN", "program": "dft", "known_error": "Its classing of a given order agreed with a second analysis for all 137 antiferromagnets in our tests, so it is as sure as the calculated order and structure."}, "notes": ["In the calculated order, spins are opposed in half of the Fe–Fe pairs at 2.84 Å and in all at 4.01 Å. The real crystal's pattern can be another.", "The remaining notes are on the crystal's structure and ground state.", "r²SCAN puts the magnetic metals Cr, Fe and Co too low in energy beside many of their compounds, so one that has been made can seem unstable, most of all where that element is among its competing phases.", "r²SCAN can give a metal moments that are too large, or that the real one lacks, and can choose the wrong order."], "caution": "The crystal's structure or ground state is in some doubt; see the notes after the results.", "values": {"is_altermagnet": false, "largest_spin_moment_within_a_sphere_μB": 1.84, "best_other_order_less_best_altermagnet_meV_per_magnetic_atom": -137}, "structure": {"cell": {"a": 4.011, "c": 5.635}, "sites": [["Ca", "1a", 0, 0, 0], ["Fe", "2e", 0, 0.5, 0.5], ["Al", "2h", 0.5, 0.5, 0.2431], ["B", "1b", 0, 0, 0.5]], "relaxed_in": "r²SCAN", "starting_structure": "a calculated one from the Alexandria database"}, "ground_state": {"method": "r²SCAN", "program": "dft", "energy_above_hull_meV_per_atom": 126, "magnetic_order": "antiferromagnetic"}, "notes_on_the_results": {"notes": ["It isn't an altermagnet, since a translation takes one spin's atoms to the other's, which makes the two spins' bands the same at every k-point. Of the orders that were searched, the best altermagnet lies 137 meV per Fe higher. That compares the best order of each sort on the structure and k-points of the search's rougher runs, and so leaves out what each gains by relaxing.", "The remaining notes are on the crystal's structure and ground state.", "In its magnetic order, a distortion strains the crystal by up to 1.3%, which is averaged out in the structure that is given."]}}